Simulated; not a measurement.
{"series": "on bare monoclinic ZrO₂(-111): M(NMe₂)₄ dissociates at its bond to NMe₂", "what_changes": "the central atom M", "about": "These values are gathered from the members' own records, and the series may have further members that aren't given here. A pair of members is compared in the methods that have both. The methods disagree on it if two put it in opposite orders, each by more than any stated margin, and it's otherwise too close to tell if one is within that margin. Signs are counted likewise. A percentage is null where the mean size is within the margin. Agreement between methods doesn't show that they're right.", "quantities": [{"quantity": "the barrier from the lowest earlier minimum on the surface to the saddle, in eV", "methods_and_checks": ["Plane-wave PAW DFT on slabs in VASP 6.6.1, with no zero-point terms. A learned potential proposed the structures, r²SCAN+rVV10 converged them, and any other method is a single point on those. This sort of step missed our check against measurements. Against 2 measured activation energies of water's and methanol's sticking on Si(001), with zero-point terms added, r²SCAN+rVV10 was off by 0.45 eV on average (123% of their mean size), and too low in each. On the same structures the error was 0.27 eV (74%) in HSE06-D3(BJ), 0.33 eV (92%) in rev-vdW-DF2, 0.15 eV (40%) in RPBE. An apparent activation energy of sticking is only a rough measure of the saddle's energy from the gas. No precursor was checked. These checks, and any counts of repeated searches, are from calculations in our DFT code, another code. On our DFT code's structures for 81 cases, VASP's barriers and energies differed from that code's by a mean 0.016 eV in r²SCAN+rVV10 (1.4% of their mean size), by 0.009 eV or less in HSE06-D3(BJ) and RPBE (under 1%), and by 0.031 eV in rev-vdW-DF2 (3%). In the 38 quickest of 64 cases that were repeated whole, r²SCAN+rVV10's values differed by a median 0.013 eV (1%). But three of those searches ended with another path or site, and had values up to fourfold, or 1.5 eV, apart. RPBE has no dispersion term, so can put a state that dispersion binds, as it does a large adsorbed molecule, far too high. The methods' agreement is therefore also counted without it."], "members": [{"member": "Sn", "r²SCAN+rVV10": 0.37, "HSE06-D3(BJ)": 0.33, "rev-vdW-DF2": 0.32, "RPBE": 0.51}, {"member": "Ti", "note": "Its own record lists a doubt.", "r²SCAN+rVV10": 0.82, "HSE06-D3(BJ)": 0.8, "rev-vdW-DF2": 0.69, "RPBE": 0.08}, {"member": "Zr", "note": "Only a later part of the step has a saddle."}], "agreement": {"margin": 0.03, "all methods but RPBE": {"on_each_member's_sign": {"agree": 2, "disagree": 0}, "on_each_pair's_order": {"agree": 1, "disagree": 0}}, "all methods": {"on_each_member's_sign": {"agree": 2, "disagree": 0}, "on_each_pair's_order": {"agree": 0, "disagree": 1}}, "HSE06-D3(BJ) against r²SCAN+rVV10": {"on_each_member's_sign": {"agree": 2, "disagree": 0}, "on_each_pair's_order": {"agree": 1, "disagree": 0}, "mean_difference": -0.03, "mean_absolute_difference_as_percent_of_the_mean_size": 5.0, "mean_absolute_difference_in_changes_between_members_as_percent_of_their_mean_size": 4.4}, "rev-vdW-DF2 against r²SCAN+rVV10": {"on_each_member's_sign": {"agree": 2, "disagree": 0}, "on_each_pair's_order": {"agree": 1, "disagree": 0}, "mean_difference": -0.09, "mean_absolute_difference_as_percent_of_the_mean_size": 15.1, "mean_absolute_difference_in_changes_between_members_as_percent_of_their_mean_size": 17.8}, "RPBE against r²SCAN+rVV10": {"on_each_member's_sign": {"agree": 2, "disagree": 0}, "on_each_pair's_order": {"agree": 0, "disagree": 1}, "mean_difference": -0.3, "mean_absolute_difference_as_percent_of_the_mean_size": 73.9, "mean_absolute_difference_in_changes_between_members_as_percent_of_their_mean_size": 195.6}}}, {"quantity": "the largest rise on the whole way from the reactants to the products, any desorption included, in eV", "methods_and_checks": ["Plane-wave PAW DFT on slabs in VASP 6.6.1, with no zero-point terms. A learned potential proposed the structures, r²SCAN+rVV10 converged them, and any other method is a single point on those. This sort of step missed our check against measurements. Against 2 measured activation energies of water's and methanol's sticking on Si(001), with zero-point terms added, r²SCAN+rVV10 was off by 0.45 eV on average (123% of their mean size), and too low in each. On the same structures the error was 0.27 eV (74%) in HSE06-D3(BJ), 0.33 eV (92%) in rev-vdW-DF2, 0.15 eV (40%) in RPBE. An apparent activation energy of sticking is only a rough measure of the saddle's energy from the gas. No precursor was checked. These checks, and any counts of repeated searches, are from calculations in our DFT code, another code. On our DFT code's structures for 81 cases, VASP's barriers and energies differed from that code's by a mean 0.016 eV in r²SCAN+rVV10 (1.4% of their mean size), by 0.009 eV or less in HSE06-D3(BJ) and RPBE (under 1%), and by 0.031 eV in rev-vdW-DF2 (3%). In the 38 quickest of 64 cases that were repeated whole, r²SCAN+rVV10's values differed by a median 0.013 eV (1%). But three of those searches ended with another path or site, and had values up to fourfold, or 1.5 eV, apart. RPBE has no dispersion term, so can put a state that dispersion binds, as it does a large adsorbed molecule, far too high. The methods' agreement is therefore also counted without it."], "members": [{"member": "Sn", "r²SCAN+rVV10": 0.37, "HSE06-D3(BJ)": 0.33, "rev-vdW-DF2": 0.33, "RPBE": 0.85}, {"member": "Ti", "note": "Its own record lists a doubt.", "r²SCAN+rVV10": 0.82, "HSE06-D3(BJ)": 0.8, "rev-vdW-DF2": 0.69, "RPBE": 0.81}, {"member": "Zr", "note": "Only a later part of the step has a saddle."}], "agreement": {"margin": 0.03, "all methods but RPBE": {"on_each_member's_sign": {"agree": 2, "disagree": 0}, "on_each_pair's_order": {"agree": 1, "disagree": 0}}, "all methods": {"on_each_member's_sign": {"agree": 2, "disagree": 0}, "on_each_pair's_order": {"agree": 0, "disagree": 1}}, "HSE06-D3(BJ) against r²SCAN+rVV10": {"on_each_member's_sign": {"agree": 2, "disagree": 0}, "on_each_pair's_order": {"agree": 1, "disagree": 0}, "mean_difference": -0.03, "mean_absolute_difference_as_percent_of_the_mean_size": 5.0, "mean_absolute_difference_in_changes_between_members_as_percent_of_their_mean_size": 4.4}, "rev-vdW-DF2 against r²SCAN+rVV10": {"on_each_member's_sign": {"agree": 2, "disagree": 0}, "on_each_pair's_order": {"agree": 1, "disagree": 0}, "mean_difference": -0.085, "mean_absolute_difference_as_percent_of_the_mean_size": 14.3, "mean_absolute_difference_in_changes_between_members_as_percent_of_their_mean_size": 20.0}, "RPBE against r²SCAN+rVV10": {"on_each_member's_sign": {"agree": 2, "disagree": 0}, "on_each_pair's_order": {"agree": 0, "disagree": 1}, "mean_difference": 0.235, "mean_absolute_difference_as_percent_of_the_mean_size": 41.2, "mean_absolute_difference_in_changes_between_members_as_percent_of_their_mean_size": 108.9}}}, {"quantity": "the saddle's energy from the gas, in eV", "methods_and_checks": ["Plane-wave PAW DFT on slabs in VASP 6.6.1, with no zero-point terms. A learned potential proposed the structures, r²SCAN+rVV10 converged them, and any other method is a single point on those. This sort of step missed our check against measurements. Against 2 measured activation energies of water's and methanol's sticking on Si(001), with zero-point terms added, r²SCAN+rVV10 was off by 0.45 eV on average (123% of their mean size), and too low in each. On the same structures the error was 0.27 eV (74%) in HSE06-D3(BJ), 0.33 eV (92%) in rev-vdW-DF2, 0.15 eV (40%) in RPBE. An apparent activation energy of sticking is only a rough measure of the saddle's energy from the gas. No precursor was checked. These checks, and any counts of repeated searches, are from calculations in our DFT code, another code. On our DFT code's structures for 81 cases, VASP's barriers and energies differed from that code's by a mean 0.016 eV in r²SCAN+rVV10 (1.4% of their mean size), by 0.009 eV or less in HSE06-D3(BJ) and RPBE (under 1%), and by 0.031 eV in rev-vdW-DF2 (3%). In the 38 quickest of 64 cases that were repeated whole, r²SCAN+rVV10's values differed by a median 0.013 eV (1%). But three of those searches ended with another path or site, and had values up to fourfold, or 1.5 eV, apart. RPBE has no dispersion term, so can put a state that dispersion binds, as it does a large adsorbed molecule, far too high. The methods' agreement is therefore also counted without it."], "members": [{"member": "Sn", "r²SCAN+rVV10": -2.93, "HSE06-D3(BJ)": -3.09, "rev-vdW-DF2": -2.46, "RPBE": 0.83}, {"member": "Ti", "note": "Its own record lists a doubt.", "r²SCAN+rVV10": -2.22, "HSE06-D3(BJ)": -2.43, "rev-vdW-DF2": -1.82, "RPBE": 0.81}, {"member": "Zr", "note": "Only a later part of the step has a saddle."}], "agreement": {"margin": 0.03, "all methods but RPBE": {"on_each_member's_sign": {"agree": 2, "disagree": 0}, "on_each_pair's_order": {"agree": 1, "disagree": 0}}, "all methods": {"on_each_member's_sign": {"agree": 0, "disagree": 2}, "on_each_pair's_order": {"agree": 0, "disagree": 0, "too_close_to_tell": 1}}, "HSE06-D3(BJ) against r²SCAN+rVV10": {"on_each_member's_sign": {"agree": 2, "disagree": 0}, "on_each_pair's_order": {"agree": 1, "disagree": 0}, "mean_difference": -0.185, "mean_absolute_difference_as_percent_of_the_mean_size": 7.2, "mean_absolute_difference_in_changes_between_members_as_percent_of_their_mean_size": 7.0}, "rev-vdW-DF2 against r²SCAN+rVV10": {"on_each_member's_sign": {"agree": 2, "disagree": 0}, "on_each_pair's_order": {"agree": 1, "disagree": 0}, "mean_difference": 0.435, "mean_absolute_difference_as_percent_of_the_mean_size": 16.9, "mean_absolute_difference_in_changes_between_members_as_percent_of_their_mean_size": 9.9}, "RPBE against r²SCAN+rVV10": {"on_each_member's_sign": {"agree": 0, "disagree": 2}, "on_each_pair's_order": {"agree": 0, "disagree": 0, "too_close_to_tell": 1}, "mean_difference": 3.4, "mean_absolute_difference_as_percent_of_the_mean_size": 131.8, "mean_absolute_difference_in_changes_between_members_as_percent_of_their_mean_size": 102.8}}}, {"quantity": "the adsorption energy, in eV", "methods_and_checks": ["Plane-wave PAW DFT on slabs in VASP 6.6.1, with no zero-point terms. A learned potential proposed the structures, r²SCAN+rVV10 converged them, and any other method is a single point on those. This sort of step missed our check against measurements. Against 2 measured activation energies of water's and methanol's sticking on Si(001), with zero-point terms added, r²SCAN+rVV10 was off by 0.45 eV on average (123% of their mean size), and too low in each. On the same structures the error was 0.27 eV (74%) in HSE06-D3(BJ), 0.33 eV (92%) in rev-vdW-DF2, 0.15 eV (40%) in RPBE. An apparent activation energy of sticking is only a rough measure of the saddle's energy from the gas. No precursor was checked. These checks, and any counts of repeated searches, are from calculations in our DFT code, another code. On our DFT code's structures for 81 cases, VASP's barriers and energies differed from that code's by a mean 0.016 eV in r²SCAN+rVV10 (1.4% of their mean size), by 0.009 eV or less in HSE06-D3(BJ) and RPBE (under 1%), and by 0.031 eV in rev-vdW-DF2 (3%). In the 38 quickest of 64 cases that were repeated whole, r²SCAN+rVV10's values differed by a median 0.013 eV (1%). But three of those searches ended with another path or site, and had values up to fourfold, or 1.5 eV, apart. RPBE has no dispersion term, so can put a state that dispersion binds, as it does a large adsorbed molecule, far too high. The methods' agreement is therefore also counted without it."], "members": [{"member": "Sn", "r²SCAN+rVV10": -3.3, "HSE06-D3(BJ)": -3.42, "rev-vdW-DF2": -2.79, "RPBE": 0.32}, {"member": "Ti", "note": "Its own record lists a doubt.", "r²SCAN+rVV10": -3.03, "HSE06-D3(BJ)": -3.23, "rev-vdW-DF2": -2.51, "RPBE": 0.73}, {"member": "Zr", "note": "Its own record lists a doubt. Its path starts with one bond already parted, for which no saddle was located.", "r²SCAN+rVV10": -3.69, "HSE06-D3(BJ)": -3.97, "rev-vdW-DF2": -3.17, "RPBE": 0.01}], "agreement": {"margin": 0.03, "all methods but RPBE": {"on_each_member's_sign": {"agree": 3, "disagree": 0}, "on_each_pair's_order": {"agree": 3, "disagree": 0}}, "all methods": {"on_each_member's_sign": {"agree": 0, "disagree": 2, "too_close_to_tell": 1}, "on_each_pair's_order": {"agree": 3, "disagree": 0}}, "HSE06-D3(BJ) against r²SCAN+rVV10": {"on_each_member's_sign": {"agree": 3, "disagree": 0}, "on_each_pair's_order": {"agree": 3, "disagree": 0}, "mean_difference": -0.2, "mean_absolute_difference_as_percent_of_the_mean_size": 6.0, "mean_absolute_difference_in_changes_between_members_as_percent_of_their_mean_size": 24.2}, "rev-vdW-DF2 against r²SCAN+rVV10": {"on_each_member's_sign": {"agree": 3, "disagree": 0}, "on_each_pair's_order": {"agree": 3, "disagree": 0}, "mean_difference": 0.517, "mean_absolute_difference_as_percent_of_the_mean_size": 15.5, "mean_absolute_difference_in_changes_between_members_as_percent_of_their_mean_size": 1.5}, "RPBE against r²SCAN+rVV10": {"on_each_member's_sign": {"agree": 0, "disagree": 2, "too_close_to_tell": 1}, "on_each_pair's_order": {"agree": 3, "disagree": 0}, "mean_difference": 3.69, "mean_absolute_difference_as_percent_of_the_mean_size": 110.6, "mean_absolute_difference_in_changes_between_members_as_percent_of_their_mean_size": 21.2}}}, {"quantity": "the reaction energy, in eV", "methods_and_checks": ["Plane-wave PAW DFT on slabs in VASP 6.6.1, with no zero-point terms. A learned potential proposed the structures, r²SCAN+rVV10 converged them, and any other method is a single point on those. This sort of step missed our check against measurements. Against 2 measured activation energies of water's and methanol's sticking on Si(001), with zero-point terms added, r²SCAN+rVV10 was off by 0.45 eV on average (123% of their mean size), and too low in each. On the same structures the error was 0.27 eV (74%) in HSE06-D3(BJ), 0.33 eV (92%) in rev-vdW-DF2, 0.15 eV (40%) in RPBE. An apparent activation energy of sticking is only a rough measure of the saddle's energy from the gas. No precursor was checked. These checks, and any counts of repeated searches, are from calculations in our DFT code, another code. On our DFT code's structures for 81 cases, VASP's barriers and energies differed from that code's by a mean 0.016 eV in r²SCAN+rVV10 (1.4% of their mean size), by 0.009 eV or less in HSE06-D3(BJ) and RPBE (under 1%), and by 0.031 eV in rev-vdW-DF2 (3%). In the 38 quickest of 64 cases that were repeated whole, r²SCAN+rVV10's values differed by a median 0.013 eV (1%). But three of those searches ended with another path or site, and had values up to fourfold, or 1.5 eV, apart. RPBE has no dispersion term, so can put a state that dispersion binds, as it does a large adsorbed molecule, far too high. The methods' agreement is therefore also counted without it."], "members": [{"member": "Sn", "r²SCAN+rVV10": -3.48, "HSE06-D3(BJ)": -3.71, "rev-vdW-DF2": -3.04, "RPBE": -0.2}, {"member": "Ti", "note": "Its own record lists a doubt.", "r²SCAN+rVV10": -3.58, "HSE06-D3(BJ)": -3.91, "rev-vdW-DF2": -3.12, "RPBE": -0.25}, {"member": "Zr", "note": "Its own record lists a doubt.", "r²SCAN+rVV10": -4.01, "HSE06-D3(BJ)": -4.38, "rev-vdW-DF2": -3.5, "RPBE": -0.45}], "agreement": {"margin": 0.03, "all methods but RPBE": {"on_each_member's_sign": {"agree": 3, "disagree": 0}, "on_each_pair's_order": {"agree": 3, "disagree": 0}}, "all methods": {"on_each_member's_sign": {"agree": 3, "disagree": 0}, "on_each_pair's_order": {"agree": 3, "disagree": 0}}, "HSE06-D3(BJ) against r²SCAN+rVV10": {"on_each_member's_sign": {"agree": 3, "disagree": 0}, "on_each_pair's_order": {"agree": 3, "disagree": 0}, "mean_difference": -0.31, "mean_absolute_difference_as_percent_of_the_mean_size": 8.4, "mean_absolute_difference_in_changes_between_members_as_percent_of_their_mean_size": 26.4}, "rev-vdW-DF2 against r²SCAN+rVV10": {"on_each_member's_sign": {"agree": 3, "disagree": 0}, "on_each_pair's_order": {"agree": 3, "disagree": 0}, "mean_difference": 0.47, "mean_absolute_difference_as_percent_of_the_mean_size": 12.7, "mean_absolute_difference_in_changes_between_members_as_percent_of_their_mean_size": 13.2}, "RPBE against r²SCAN+rVV10": {"on_each_member's_sign": {"agree": 3, "disagree": 0}, "on_each_pair's_order": {"agree": 3, "disagree": 0}, "mean_difference": 3.39, "mean_absolute_difference_as_percent_of_the_mean_size": 91.9, "mean_absolute_difference_in_changes_between_members_as_percent_of_their_mean_size": 52.8}}}]}